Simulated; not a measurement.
{"formula": "Na3La2ScSe6", "space_group": "C2/m", "property": "electric field gradients and quadrupole couplings", "method": {"name": "r²SCAN+rVV10", "program": "dft", "known_error": "In our tests on 74 crystals, 83 quadrupole couplings of various elements lay typically 10% from the measured ones, and within 25% four times in five, though small ones can be far off."}, "notes": ["The gradients are for atoms at rest. Vzz is the tensor's principal value of largest size. A coupling is the size of eQVzz/h, for the isotope's tabulated quadrupole moment Q (Stone, IAEA, INDC(NDS)-0833, 2021). A site's number counts its element's sites in the structure's order.", "The remaining notes are on the crystal's structure and ground state.", "The gap in r²SCAN+rVV10 is typically 20 to 30% too narrow, by our tests."], "values": {"sites": {"Na1": {"Vzz_1e21_V_per_m2": 0.65, "asymmetry": 0.38, "Vzz_axis": "towards a neighbouring Se", "isotope": "23Na", "quadrupole_coupling_size_MHz": 1.63, "highest_NQR_line_MHz": 0.833}, "Na2": {"Vzz_1e21_V_per_m2": -0.32, "asymmetry": 0.11, "Vzz_axis": "towards a neighbouring Se", "isotope": "23Na", "quadrupole_coupling_size_MHz": 0.806, "highest_NQR_line_MHz": 0.404}, "La": {"Vzz_1e21_V_per_m2": 4.16, "asymmetry": 0.12, "isotope": "139La", "quadrupole_coupling_size_MHz": 20.7, "highest_NQR_line_MHz": 4.43}, "Sc": {"Vzz_1e21_V_per_m2": -0.43, "asymmetry": 0.36, "isotope": "45Sc", "quadrupole_coupling_size_MHz": 2.26, "highest_NQR_line_MHz": 0.478}, "Se1": {"Vzz_1e21_V_per_m2": 5.11, "asymmetry": 0.07}, "Se2": {"Vzz_1e21_V_per_m2": 5.26, "asymmetry": 0.03}}}, "structure": {"cell": {"a": 7.294, "b": 12.64, "c": 7.268, "beta": 109.67}, "sites": [["Na", "2a", 0, 0, 0], ["Na", "4g", 0, 0.332, 0], ["La", "4h", 0, 0.1665, 0.5], ["Sc", "2d", 0, 0.5, 0.5], ["Se", "4i", 0.2685, 0, 0.7321], ["Se", "8j", 0.2338, 0.3447, 0.7356]], "relaxed_in": "r²SCAN+rVV10", "starting_structure": "a calculated one from the Alexandria database"}, "ground_state": {"method": "r²SCAN+rVV10", "program": "dft", "energy_above_hull_meV_per_atom": 24, "magnetic_order": "none"}, "run_times": {"this_property": ["r²SCAN+rVV10 single point with electric field gradients (12 atoms, 5×5×5 k-mesh): 15 s on 16 vCPUs (Intel Xeon)."]}}